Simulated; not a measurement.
{"fragment": "CH3", "formula": "CH3", "covered_by": "CH3*, 14 in the cell, or 10.3 a nm²", "face": "C54-TiSi₂(111)", "about": "Part of a network of reactions for the thermal atomic layer deposition of TiSi2 on itself. The slab was cut from the crystal at rev-vdW-DF2's lattice (a = 4.805, b = 8.267, c = 8.541 Å), and is 6.9 Å thick, with its lowest 42% of atoms held and Si outermost. In rev-vdW-DF2 it had the lowest surface energy of 26 endings of 9 low-index faces that aren't polar, each in its smallest cell, at chemical potentials midway between those of the film's equilibria with its two neighbouring solids. In rev-vdW-DF2's tests of this slab with Cl, CO and an adatom, a finer k-mesh than the energies' moved an energy of adsorption by up to 0.01 eV (1.1%), a wider cell (where the site was the same) by 0.006 eV (0.5%), and more held layers by 0.04 eV (3.5%), where the percentages are of those energies' mean size. The film is taken to be this form of the crystal, though it may grow in another, or be amorphous.", "method": "Plane-wave PAW DFT in our DFT code. rev-vdW-DF2 made the structures and vibrations, from starts that learned potentials proposed, and r²SCAN+rVV10, optB88-vdW and RPBE are single points on those structures. optB88-vdW is close kin to rev-vdW-DF2, so their agreement shows little. RPBE has no dispersion, so it binds large fragments too weakly, to the slab and to each other. A star marks what is adsorbed. Energies are electronic, with no zero-point energy unless they say so. PET-MAD ran with D3 dispersion. The slab is Ti24Si48, with its lowest 30 atoms held, in a cell of 1.36 nm² by 25 Å, with a dipole correction. Its k-mesh is 2×2 shifted for structures and 3×3 for energies, which are extrapolated from a Gaussian smearing of 0.2 eV. Each energy had a search for lower electronic states. rev-vdW-DF2's also tested for a magnet, and the other methods have spin only where it found one. In a bond or a structure the slab's atoms are marked (s) and the layer's (l), and z is from the slab's highest atom under the layer alone. Atoms count as bonded within 1.22 times the sum of their covalent radii plus 0.1 Å, and hollows of different stacking aren't told apart. Wavenumbers are with the slab held still, so by the reduced mass the stretch of a bond to one of its atoms is too low, by up to about half where that atom is much the lighter. The layer is held still too, so the stretch of a heavy atom's bond to one of its light atoms can be several times too low. The layer's copies are spectators, and whatever the equation names is added to them. Every structure has that same count, which stay whole on the slab but are arranged anew, and its energy is taken against the layer alone, as its own search arranged it, which needn't be the lowest way. What is added can squeeze the spectators into the rest of a small cell, which can cost more than on a wide face at this coverage. Only a metal atom that is added, bare or in a complex, may bond to spectators, and not if one of its ligands is their like. Any other bond to one counts as another species, and so as another step. Whether such a layer would form, or last at a process's temperature, isn't tested here.", "the_layer_alone_in_rev-vdW-DF2": {"copies_by_their_bonds": {"C to 1 Si": 9, "C to 1 Si and 1 Ti; H to 1 Ti": 3, "C to 1 Si and 1 Ti": 1, "C to 1 Si and 2 Ti; H to 1 Ti (×2)": 1}, "it_rebuilds_the_face": "It moves atoms of the slab by up to about 1.6 Å."}, "known_errors": ["Against 9 binding energies of H, O and small molecules on Ru, Rh and Ir, derived from measurements, the mean absolute error was 0.33 eV (29% of the mean size) in rev-vdW-DF2, 0.49 (43%) in r²SCAN+rVV10, 0.33 (29%) in optB88-vdW and 0.29 (25%) in RPBE. In rev-vdW-DF2, all of them were too strong. RPBE's error is mostly that of NH₃ and two alkanes, which it binds too weakly or not at all. In rev-vdW-DF2, 7 differences between them of over 0.2 eV (0.61 on average) were 25% off, and 100% had the right sign. So rev-vdW-DF2 missed our pass mark (0.2 eV and 25%, with differences under 50% off and 85% right in sign). Trends between faces are barely tested. No measured case had a halogen, a precursor or a large ligand, or was on Mo or a compound.", "That check is of clean faces. Among spectators only two values were checked, water's binding among O on Ru and CO's barrier to burning among O on Rh (with 0.44 of a layer, against the measured 0.5), and the mean absolute error was 0.18 eV (20% of the mean size) in rev-vdW-DF2, 0.33 (37%) in r²SCAN+rVV10, 0.18 (21%) in optB88-vdW and 0.27 (30%) in RPBE. These are too few for a pass.", "A lower arrangement may exist. A fragment that is no step's reactant has seldom had such a start.", "Of 161 random states and tops on covered faces, a search twice as long from another seed found one lower by over 0.1 eV for 29 (18%), by 1.12 eV at most, and only a higher one for 25. It found one for 1 of the 2 that had none.", "In 14 random cases with no spin in the narrower cells, VASP's r²SCAN+rVV10 gave the saddles' heights over their two ends within 0.008 eV of this program's on average (1.0% of their mean size), and 0.04 eV at worst."], "search": "The learned potential PET-MAD relaxed 124 starts, and then 64 changes to the lowest. Some were set aside, as two spectators came within bonding distance (50 starts); a spectator broke up (18 starts); one of the slab's atoms left its site (10 starts); a spectator rose out of contact with the slab (3 starts). Another learned potential relaxed the lowest again. DFT relaxed 4 of the proposed structures. The given state is from one that was taken from the path of a step.", "reaction": "CH3(g) → CH3*", "its_energy_eV": {"covered": {"rev-vdW-DF2": -1.41, "r²SCAN+rVV10": -1.28, "optB88-vdW": -1.33, "RPBE": -0.42, "range": "0.99 eV, 89% of their mean size (0.13 eV without RPBE)", "signs": "agree"}, "clean": {"rev-vdW-DF2": -2.18, "r²SCAN+rVV10": -2.09, "optB88-vdW": -2.11, "RPBE": -1.72}}, "rise_from_the_clean_face_eV": {"rev-vdW-DF2": 0.77, "r²SCAN+rVV10": 0.8, "optB88-vdW": 0.79, "RPBE": 1.3, "range": "0.53 eV, 58% of their mean size (0.03 eV without RPBE)", "signs": "agree"}, "in_rev-vdW-DF2": {"bonded": "C to 1 Si and 1 Ti; H to 1 Ti", "bonded_on_the_clean_face": "C to 1 Si", "bonds_to_the_slab_Å": {"C1–Si(s)": [1.94], "C1–Ti(s)": [2.63], "H2–Ti(s)": [2.14]}, "own_bonds_Å": {"C1–H2": 1.12, "C1–H3": 1.1, "C1–H4": 1.09}, "bader_charge_e": -0.7, "bader_charges_e": {"C1": -0.66, "H2": -0.05, "H3": -0.0, "H4": 0.01}, "work_function_eV": {"the_layer_alone": 3.69, "with_it": 3.66}, "wavenumbers_cm-1": "266 272 479 516 708 741 1253 1318 1424 2723 2960 3084", "to_the_nearest_spectators_Å": ["H4–H(l) 1.92", "H4–H(l) 2.00", "H4–H(l) 2.03"], "structure_Å": "C1 0.00 0.00 0.68; H2 -0.87 0.71 0.66; H3 -0.36 -0.87 1.25; H4 0.77 0.51 1.25; Ti(s) -1.12 1.08 -1.44; Si(s) 0.75 -0.57 -1.02; H(l) 0.38 2.13 2.21; H(l) 1.79 -1.05 1.98; H(l) 2.23 1.44 2.32"}, "notes_on_the_results": {"doubts": ["CH3*, with the layer, moves an atom of the slab by about 2.06 Å, so it doesn't simply lie on the face as that was cut."]}, "run_times": ["a search for a fragment's layers with the learned potential PET-MAD (168 atoms): 6,295 s on 16 vCPUs (AMD EPYC).", "anneals by molecular dynamics, and relaxations with a learned potential, and not DFT (128 atoms): 128 s on one shared H100.", "relaxations with a learned potential, and not DFT, 2 runs (128 to 132 atoms): 1 to 2 s each on one shared H100.", "rev-vdW-DF2 relaxation of a slab in our DFT code, 9 runs (128 to 132 atoms): 101 to 403 s each on 16 vCPUs (AMD EPYC, Intel Xeon).", "rev-vdW-DF2 single point on a slab in our DFT code, with a search for lower electronic states, 6 runs (128 to 132 atoms): 44 to 359 s each on 16 vCPUs (AMD EPYC, Intel Xeon).", "a search for a fragment's poses with the learned potential PET-MAD (76 atoms): 107 s on 16 vCPUs (AMD EPYC).", "a search for a fragment's poses among spectators with the learned potential PET-MAD (132 atoms): 1,586 s on 16 vCPUs (AMD EPYC).", "r²SCAN+rVV10 single point on a slab in our DFT code, with a search for lower electronic states, 3 runs (128 to 132 atoms): 187 to 508 s each on 16 vCPUs (Intel Xeon).", "optB88-vdW single point on a slab in our DFT code, with a search for lower electronic states, 3 runs (128 to 132 atoms): 45 to 80 s each on 16 vCPUs (AMD EPYC, Intel Xeon).", "RPBE single point on a slab in our DFT code, with a search for lower electronic states, 3 runs (128 to 132 atoms): 46 to 81 s each on 16 vCPUs (Intel Xeon).", "rev-vdW-DF2 force constants of an adsorbate by finite differences in our DFT code (132 atoms): 997 s on 16 vCPUs (Intel Xeon)."]}